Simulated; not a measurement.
{"formula": "NaI3O8", "space_group": "P-4", "property": "point defect", "of": {"defect": "N on O's site", "site": ["O", "4h", 0.0891, 0.7343, 0.1412]}, "method": {"name": "r²SCAN supercell at one k-point, searched from several starting structures in PBEsol, corrected for its size, and set against HSE06's band edges", "program": "VASP 6.6.1, with our DFT code for the band edges and the permittivity, and pydefect 0.10.1 for the correction", "known_error": "Twenty-four acceptors' levels were 0.26 eV from measured ones on average, and mostly too deep; formation energies were 0.5 eV off for Schottky and Frenkel pairs, nearly all in halides, and a like calculation of neutral oxygen vacancies was 0.8 eV off."}, "notes": ["No charge more positive than +3 was calculated, though it may reach one, so a level may be missing, and the formation energy too high. Only the nearest neighbours are listed, so longer bonds may be left out. HSE06 often makes so wide a gap too narrow, by a few tenths of an eV or, in the widest, by over 2 eV, so levels may lie further from one edge or both than is given, and one just inside the true gap may be missed. The edges' error also passes into the formation energies of charged states, and of those with a shallow or localised carrier.", "The remaining notes are on the crystal's structure and ground state.", "The gap in r²SCAN is typically 20 to 30% too narrow, by our tests."], "caution": "Some of these results are doubtful; see the notes after them.", "values": {"host_band_gap_eV": 4.65, "stable_charges": [3, 2, -1], "further_charges_may_be_stable": true, "transition_levels": [{"charges": "+3/+2", "above_valence_band_eV": 1.68, "below_conduction_band_eV": 2.97}, {"charges": "+2/-1", "above_valence_band_eV": 1.95, "below_conduction_band_eV": 2.7}], "formation_energy_with_fermi_level_at_valence_band_top_eV": {"+3": -0.56, "+2": 1.12, "+1": 3.74, "-1": 6.97}, "formation_energy_with_fermi_level_in_mid_gap_eV": 4.65, "growth_for_these_energies": {"chemical_potentials_from_elements_at_0_K_eV": {"N": -1.1, "O": 0.0}, "in_equilibrium_with": ["solid NaIO₃ from the Materials Project", "solid NaNO₃ from the Materials Project"]}, "unpaired_electrons": {"+3": 0, "+2": 1, "-1": 0}}, "structure": {"cell": {"a": 8.15, "c": 5.766}, "sites": [["Na", "1a", 0, 0, 0], ["Na", "1c", 0.5, 0.5, 0], ["I", "2g", 0, 0.5, 0.1059], ["I", "4h", 0.23, 0.2482, 0.613], ["O", "4h", 0.0133, 0.2257, 0.6583], ["O", "4h", 0.0891, 0.7343, 0.1412], ["O", "4h", 0.1675, 0.4472, 0.3017], ["O", "4h", 0.2682, 0.4272, 0.7873]], "relaxed_in": "r²SCAN", "starting_structure": "a calculated one from the Materials Project"}, "ground_state": {"method": "r²SCAN", "program": "our DFT code", "energy_above_hull_meV_per_atom": 0, "magnetic_order": "none"}, "notes_on_the_results": {"notes": ["Charges from +3 to −1 were calculated, in a supercell of 48 atoms whose images lie 10.0 Å apart. There, at one mean-value k-point, away from Γ, VASP relaxed 20 defect structures with PBEsol, and then, with r²SCAN, the best at each charge that the defect held. A relaxation stops, often at its first step in the second functional, once it is predicted to gain under 4 meV more in the first or 8 meV in the second, and that gain is counted. One that runs out of steps may have up to 50 meV left. The size correction (after Kumagai and Oba) uses a static permittivity of 7.1 to 17.6 by axis. Of three sites it is on the one that is lowest at a charge of −1, by 0.01 and 0.24 eV in PBEsol. Its other charges were started only there, and on another site its levels may differ. Of the four sites that O has, only three were calculated.", "Aligned by the mean electrostatic potential, HSE06's valence-band top lies 0.65 eV below r²SCAN's, and its conduction-band bottom 0.29 eV above r²SCAN's, whose gap is 3.72 eV with the supercell's settings. These values leave out spin–orbit coupling, which narrows the ground state's gap by 0.09 eV. Unless it is said below, a deep level stays put while those edges move, so its depth changes by that edge's shift.", "The level (+2/−1) takes more than one electron at once (negative U), and there the charge +1 lies 0.67 eV higher and 0 lies 0.24 eV higher with its hole self-trapped (and its self-interaction taken out).", "At a charge of −1, it has 2 I at 1.93 Å and 1 Na at 2.42 Å, where O had 2 I at 1.94 to 2.05 Å and 1 Na at 2.43 Å. At a charge of +2, with one unpaired electron and 85% of the atoms' spin on one N and one O, it has 1 O at 1.16 Å, where O had 2 I at 1.94 to 2.05 Å and 1 Na at 2.43 Å (of which 1 Na is now 2.97 Å away and 2 I are now 2.77 to 2.95 Å away), and lies 1.2 Å off the site, and one I atom has moved 1.3 Å away from the defect's site. At a charge of +3, it has 1 O at 1.14 Å, where O had 2 I at 1.94 to 2.05 Å and 1 Na at 2.43 Å (of which 1 Na is now 3.84 Å away and 2 I are now 2.47 to 3.29 Å away), and lies 1.9 Å off the site, and one I atom has moved 1.3 Å away from the defect's site.", "By these energies the crystal can't form from I₂ and O₂ at 1000 K and 1 bar (−1.06 eV for I and −1.10 eV for O), so the growth that needs the least of those gases is taken, whether or not it is the best.", "The following capture's numbers are only for information, and aren't settled, since one of its two states is never stable. At a charge of 0 the defect can capture an electron from the conduction-band bottom, which frees 2.94 eV. The atoms then move, by 3.4 amu^½ Å in mass-weighted distance, and give 1.19 eV to phonons, so the emission peaks at 1.74 eV. Of that relaxation, 0.43 eV is the correction for the cell's size, mostly for the ions' polarisation beyond it. The motion and its forces are only those within the cell. By the forces that set off that motion, the phonons' mean energy is 47 meV, and so the Huang–Rhys factor is 25. That makes the band 0.56 eV wide at half its height in the cold, and 0.66 eV at 300 K. The two states' parabolas cross 0.64 eV up, which is the classical barrier to capture without light. Any error in HSE06's gap passes into these energies. This capture is at the level (0/−1), 1.71 eV above the valence-band top and 2.94 eV below the conduction-band bottom. That isn't among the levels above, since the state at a charge of 0 misses being stable by 0.24 eV where it comes nearest. In that state the hole traps itself. 65% of its orbital is on one N, with 21% in all on two O nearby. The N's 2 bonds to I, of 1.93 Å, lengthen by between 0.07 and 0.13 Å, and its bond to Na, of 2.42 Å, lengthens by 0.04 Å. Another bond of 2.31 Å, between one I and one O, shortens by 0.19 Å.", "At a charge of −1 at least one starting structure didn't settle, or rearranged the whole cell, and is left out.", "With the Fermi level at the valence-band top, the formation energy is 5.26 eV at a charge of 0. By these runs that charge is never stable.", "With the Fermi level less than 0.19 eV above the valence-band top its energy is below zero, so it would form until it had pushed the Fermi level back."]}, "run_times": {"this_property": ["Our DFT code, r²SCAN single point (24 atoms, 24 k-points): 20 s on 4 vCPUs (Intel Xeon).", "Our DFT code, HSE06 single point with band energies (24 atoms, 16 k-points, bands at 2 k-points): 1.9 min on 16 vCPUs (AMD EPYC).", "Our DFT code, r²SCAN single point with band energies (24 atoms, 54 k-points, bands at 4 k-points): 25 s on 4 vCPUs (AMD EPYC).", "Our DFT code, r²SCAN DFPT Γ-point phonons, permittivity and Born charges with their ground state (24 atoms, 24 k-points, 96-point k-mesh for the field's response in a reduced basis): 22 min on 16 vCPUs (Intel Xeon).", "pydefect, finite-size charge corrections, 29 runs: 1 to 4 s each on 4 vCPUs, summing to 58 s.", "Its runs, timed or not, include those on the perfect crystal, and any on an element, but not those behind its hull of competing phases."]}}